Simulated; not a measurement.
{"formula": "Sr2GdCu2RuO8", "space_group": "P4/mmm", "property": "magnetic ground state among collinear orders", "method": {"name": "r²SCAN+U (U = 3 eV on Cu)", "program": "dft", "known_error": "It can choose the wrong order, or give one to a crystal that really has none, and on three antiferromagnets of divalent Cu in our tests, r²SCAN with a U made the strongest coupling 1.3 to 1.9 times the measured one. Its competing phases and elements may have used any of our builds. Put on one zero, their energies agreed within 0.13 meV per atom in nine of ten, but about one magnetic run in fifty ended in another state."}, "notes": ["The moments are spins alone, and a site's is that within a sphere whose radius is about 0.4 of its atom's shortest bond. That holds only a third to three quarters of a 4d or 5d ion's spin.", "A label such as O2 counts that element's sites, in the structure's order.", "A real form can lie above another if it is made at high pressure or temperature. DFT can also misrank two forms, as r²SCAN puts rutile above anatase, and hcp Co above bcc.", "Where Cu is beyond divalent, the gap and the moments can be false: r²SCAN with a U gave both to LaCuO₃, whose films are paramagnetic metals (Wang et al., arXiv:2504.07369, 2025)."], "caution": "Some of these results are doubtful; see the notes after them.", "values": {"magnetic_order": "antiferromagnetic", "kind_of_order_is_decided_in_this_method": true, "net_moment_μB_per_formula_unit": 0.0, "site_moments_μB": {"Gd": [6.89, -6.89], "Cu": [0.6, -0.6], "Ru": [1.41, -1.41], "O2": [0.16, -0.16]}, "list_of_orders": [{"order": "spins opposed in all of the Cu–Cu pairs at 3.33 Å, all at 3.87 Å, all of the Ru–Ru pairs at 3.87 Å and none of the Cu–Ru pairs at 4.07 Å", "energy_meV_per_magnetic_atom": -82}, {"order": "the ground state's order (spins opposed in all of the Cu–Cu pairs at 3.33 Å, all at 3.87 Å, all of the Ru–Ru pairs at 3.87 Å and all of the Cu–Ru pairs at 4.07 Å)", "energy_meV_per_magnetic_atom": -81}, {"order": "spins opposed in none of the Cu–Cu pairs at 3.33 Å, all at 3.87 Å, all of the Ru–Ru pairs at 3.87 Å and none of the Cu–Ru pairs at 4.07 Å", "energy_meV_per_magnetic_atom": -80}, {"order": "Cu and Ru opposed to Gd", "energy_meV_per_magnetic_atom": -0.5}, {"order": "Cu opposed to Gd and Ru (spins opposed in none of the Cu–Cu pairs at 3.33 Å, none at 3.87 Å, none of the Ru–Ru pairs at 3.87 Å and all of the Cu–Ru pairs at 4.07 Å)", "energy_meV_per_magnetic_atom": 0}, {"order": "Gd and Cu opposed to Ru (spins opposed in none of the Cu–Cu pairs at 3.33 Å, none at 3.87 Å, none of the Ru–Ru pairs at 3.87 Å and all of the Cu–Ru pairs at 4.07 Å)", "energy_meV_per_magnetic_atom": 4.5}]}, "structure": {"cell": {"a": 3.853, "c": 11.535}, "sites": [["Sr", "2g", 0, 0, 0.3062], ["Gd", "1a", 0, 0, 0], ["Cu", "2h", 0.5, 0.5, 0.1417], ["Ru", "1d", 0.5, 0.5, 0.5], ["O", "2e", 0, 0.5, 0.5], ["O", "2h", 0.5, 0.5, 0.3325], ["O", "4i", 0, 0.5, 0.1281]], "relaxed_in": "r²SCAN+U (U = 3 eV on Cu)", "starting_structure": "a calculated one from the Materials Project"}, "ground_state": {"method": "r²SCAN+U", "program": "dft", "energy_above_hull_meV_per_atom": 28}, "notes_on_the_results": {"notes": ["By their coarse meshes of k-points, the list's energies can be several meV off.", "Another structure of this formula, one from the Materials Project in space group P4/mbm, lies 13 meV per atom below the crystal.", "Cu and Ru spins are opposed in all of the Cu–Cu pairs at 3.27 Å and in all at 3.85 Å. Gd spins are opposed in all of the Gd–Gd pairs at 3.85 Å and in none at 5.45 Å. The pairs of Cu and Ru spins that O bridges at over 140° are Cu–O–Cu at 3.85 Å (171°), all opposed; Ru–O–Ru at 3.85 Å (180°), all opposed; and Cu–O–Ru at 4.13 Å (180°), all opposed.", "This is the lowest state found from 14 collinear starts. The list's distances and energies, per Gd or Cu or Ru atom, are from rougher runs with fewer k-points, on the structure relaxed from parallel spins. With the two compared states relaxed and with the full k-points, this state lies 99 meV per Gd or Cu or Ru atom below the state that parallel spins led to. The order that is lowest in the list has no final run to set against this one, so the pattern of the opposed spins is in doubt. Some spins of a parallel start turned over by themselves, so there is no relaxed parallel state to compare with. The list leaves out further states, from −80 up.", "The electrons with a U may settle in several states, and this is the lowest that a search found in this cell.", "The crystal has moments on Ru, which has no U, and in our tests on such compounds the gap in r²SCAN+U was typically a third of HSE06's.", "The ground state leaves out spin–orbit coupling, which is strong on Ru, and can change or remove the moments, and with them the order and any gap."]}}